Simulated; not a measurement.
{"formula": "Ag2AuGe", "space_group": "C2/c", "property": "relaxed structure and formation energy", "method": {"name": "r²SCAN", "program": "dft", "known_error": "On alloys and other crystals with few anions or none in our tests, it missed measured formation enthalpies by 0.05 eV per atom and volumes by 1.5% on average. Its competing phases and elements may have used any of our builds. Put on one zero, their energies agreed within 0.13 meV per atom in nine of ten, but about one magnetic run in fifty ended in another state."}, "notes": ["A learned potential took the relaxation's first steps, and DFT finished it. No distortion of lower symmetry was looked for, except any that an order of spins or orbitals brings, so the crystal may be unstable against one.", "The values with spin–orbit coupling rest on a further run, with no atom moved. All the others leave it out.", "The hull is built from a list of measured and predicted phases of these elements, in the same method. Most of those were relaxed by a learned potential and then loosely by DFT, which in a few left the potential's cell as it was.", "In our tests the cohesive energies of 22 transition metals missed by 0.4 eV per atom on average, and a compound carries its elements' errors in proportion.", "The states at the Fermi level are averaged over about 0.1 eV.", "The formation energy is relative to fcc Ag, fcc Au and diamond Ge.", "Our list of phases has no other structure of this formula, so none was compared."], "values": {"formation_energy_eV_per_atom": 0.088, "energy_above_hull_meV_per_atom": 137, "cohesive_energy_eV_per_atom": 3.17, "band_gap_eV": 0.0, "states_at_fermi_level_per_eV_per_atom": 0.3, "unenhanced_sommerfeld_coefficient_mJ_per_K2_per_mol_of_atoms": 0.71, "density_g_per_cm3": 11.25, "volume_Å3_per_atom": 17.91, "magnetic_order": "none", "formation_energy_with_spin_orbit_eV_per_atom": 0.085, "band_gap_with_spin_orbit_eV": 0.0, "states_at_fermi_level_with_spin_orbit_per_eV_per_atom": 0.3, "dimensions_of_bonding": 3, "is_polar": false, "nearest_neighbours_Å": {"Au–Ge": 2.57, "Ag–Ge": 2.8}, "neighbours": {"Ag": "3 Ge (1 at 2.80, 1 at 2.95 and 1 at 2.96 Å), 3 Au (1 at 2.86, 1 at 2.89 and 1 at 2.93 Å) and 6 Ag (3 at 2.95, 1 at 2.99 and 2 at 3.02 Å)", "Au": "4 Ge (1 at 2.57, 1 at 2.59 and 2 at 2.95 Å) and 6 Ag (2 at 2.86, 2 at 2.89 and 2 at 2.93 Å)", "Ge": "4 Au (1 at 2.57, 1 at 2.59 and 2 at 2.95 Å) and 6 Ag (2 at 2.80, 2 at 2.95 and 2 at 2.96 Å)"}, "shortest_distances_of_other_pairs_Å": {"Ge–Ge": 3.85, "Au–Au": 3.86}, "lowest_mixture_of_other_formulas": [{"formula": "Ag3Au", "space_group": "Pm-3m", "share_of_atoms": 0.4, "formation_energy_eV_per_atom": -0.059, "structure_is_from": "the Materials Project"}, {"formula": "Ag4Au3", "space_group": "Immm", "share_of_atoms": 0.35, "formation_energy_eV_per_atom": -0.074, "structure_is_from": "Alexandria"}, {"formula": "Ge", "share_of_atoms": 0.25}], "energy_above_that_mixture_meV_per_atom": 137}, "structure": {"cell": {"a": 9.792, "b": 5.163, "c": 5.904, "beta": 106.26}, "sites": [["Ag", "8f", 0.2318, -0.0024, 0.1127], ["Au", "4e", 0, 0.7588, 0.25], ["Ge", "4e", 0, 0.2603, 0.25]], "relaxed_in": "r²SCAN", "before_relaxation": {"source": "a calculated one from the Alexandria database", "space_group": "C2/c", "cell": {"a": 9.918, "b": 5.237, "c": 5.881, "beta": 105.06}, "sites": [["Ag", "8f", 0.2328, 0.0003, 0.1119], ["Au", "4e", 0, 0.7612, 0.25], ["Ge", "4e", 0, 0.2639, 0.25]]}}, "notes_on_the_results": {"notes": ["No lower state came from starting with parallel spins."]}, "run_times": {"relaxation_and_ground_state": ["The learned potential PET-MAD, first guess at the structure, which DFT may not use (8 atoms): 15 s on 4 vCPUs (Intel Xeon).", "r²SCAN single point, 4 runs (8 atoms): from 15 s (245 k-points, light settings) to 31 s (245 k-points, spin-polarised, light settings) on 4 vCPUs (Intel Xeon), summing to 87 s.", "r²SCAN single point (8 atoms, 672 k-points): 14 s on 16 vCPUs (Intel Xeon).", "r²SCAN relaxation, 2 runs (8 atoms): 20 s (288 k-points, 6 steps) and 22 s (672 k-points, 4 steps) on 16 vCPUs (Intel Xeon).", "r²SCAN single point with band energies (8 atoms, 300 k-points, bands at 465 k-points): 15 s on 16 vCPUs (Intel Xeon).", "r²SCAN single point with density of states (8 atoms, 135 k-points, 1,080-point k-mesh for the density of states): 21 s on 16 vCPUs (Intel Xeon).", "r²SCAN+SOC single point with density of states (8 atoms, 135 k-points, 1,080-point k-mesh for the density of states): 49 s on 16 vCPUs (Intel Xeon).", "Together these used 44 vCPU-minutes."]}}